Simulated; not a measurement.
{"formula": "HfPdAuIn", "space_group": "F-43m", "property": "Mössbauer parameters", "of": {"nucleus": "197Au"}, "method": {"name": "r²SCAN", "program": "dft", "known_error": "In our tests on ten salts, and no alloy, its splittings missed the measured ones by 0.4 mm/s on average, and by as much where they were small."}, "notes": ["The parameters are for atoms at rest. They are calculated with harder PAW data than usual. Velocities are for the γ ray of 77.3 keV.", "The line was fitted to shifts from −1.47 to +2.45 mm/s, so one outside that range may be further off.", "The values leave out spin–orbit coupling."], "values": {"sites": {"Au": {"isomer_shift_mm_per_s": null, "quadrupole_splitting_mm_per_s": 0}}}, "structure": {"cell": {"a": 6.639}, "sites": [["Hf", "4a", 0, 0, 0], ["Pd", "4c", 0.25, 0.25, 0.25], ["Au", "4d", 0.75, 0.75, 0.75], ["In", "4b", 0.5, 0.5, 0.5]], "relaxed_in": "r²SCAN", "starting_structure": "a calculated one from the Alexandria database"}, "ground_state": {"method": "r²SCAN", "program": "dft", "energy_above_hull_meV_per_atom": 68, "magnetic_order": "none"}, "notes_on_the_results": {"notes": ["At Au the isomer shift comes out as +4.36 mm/s.", "By Löwdin's projections, Au's d orbitals hold 9.54 electrons. These counts move charge from anions to cations, so they compare only between sites with like neighbours, and to about 0.03 electron.", "The isomer shift is against a source in Pt, from the density at the nucleus by a straight line that is fitted to the measured shifts of 12 sites. It misses those by nearly a fifth of their range, so the shift isn't given as a value."]}, "run_times": {"this_property": ["r²SCAN single point with electric field gradients, 2 runs (4 atoms, 800 eV cutoff): 46 s (5,488 k-points) and 88 s (24×24×24 k-mesh) on 4 vCPUs (AMD EPYC).", "r²SCAN single point (4 atoms, 14×14×14 k-mesh): 21 s on 4 vCPUs (AMD EPYC).", "Together these used 10 vCPU-minutes."]}}